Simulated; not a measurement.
{"formula": "TlFeCrS3", "space_group": "P2_1/m", "property": "band gap", "method": {"name": "HSE06, without phonons or spin–orbit coupling", "program": "dft", "known_error": "In our tests on 44 magnetic insulators of 3d metals, HSE06 missed the measured gap, mostly an edge of absorption, by 0.7 eV on average, and was usually too wide."}, "notes": ["The least direct gap is taken within one spin.", "Spin–orbit coupling, which is left out, may narrow or close this gap.", "In our tests on 202 insulators with thallium, it took 0.15 eV off the gap in the median, and up to 1.0.", "HSE06's band edges were sought on its k-mesh, at points where the ground state's bands lie at or near their edges, and where its own levels pointed to a narrower gap. So a place that symmetry doesn't fix is usually taken from those bands, and is only rough.", "HSE06 can open a false gap in a magnetic chalcogenide, pnictide or intermetallic compound of V, Cr, Fe, Co or Ni that is really a metal, or make a real gap far too wide: in one of our tests three times the measured one.", "HSE06 with spin–orbit coupling isn't set up here for magnets.", "Coordinates of k are in the reciprocal axes of the conventional cell.", "The remaining notes are on the crystal's structure and ground state.", "r²SCAN can give a metal moments that are too large, or that the real one lacks, and can choose the wrong order."], "caution": "The crystal's structure or ground state is in some doubt; see the notes after the results.", "values": {"band_gap_eV": 0.21, "gap_type": "indirect, but nearly direct", "valence_top_at": "zone-boundary point k = (0.5, 0, −0.5)", "conduction_bottom_at": "near k = (0.42, 0, −0.6)", "least_direct_gap_eV": 0.22, "least_direct_gap_at": "zone-boundary point k = (0.5, 0, −0.5)", "band_gap_with_spin_orbit_eV": null}, "structure": {"cell": {"a": 8.23, "b": 3.611, "c": 9.634, "beta": 118.26}, "sites": [["Tl", "2e", -0.0065, 0.25, 0.2556], ["Fe", "2e", 0.478, 0.25, 0.8985], ["Cr", "2e", 0.5255, 0.25, 0.3522], ["S", "2e", 0.2671, 0.25, 0.6408], ["S", "2e", 0.3258, 0.25, 0.0606], ["S", "2e", 0.6594, 0.25, 0.6308]], "relaxed_in": "r²SCAN", "starting_structure": "a calculated one from the Open Quantum Materials Database"}, "ground_state": {"method": "r²SCAN", "program": "dft", "energy_above_hull_meV_per_atom": 23, "band_gap_eV": 0.0, "band_gap_with_spin_orbit_eV": 0.0, "magnetic_order": "ferrimagnetic", "kind_of_order_is_decided_in_this_method": false}, "notes_on_the_results": {"notes": ["At their nearest, the two edges' k-points lie 0.12 Å⁻¹ apart.", "Both edges belong to the minority spin.", "The remaining notes are on the crystal's structure and ground state.", "The magnetic order is undecided, since the lowest states are too close to rank with confidence.", "The ground state's bands, in r²SCAN, touch or overlap only slightly, and that functional can close a real gap."]}, "run_times": {"this_property": ["HSE06 single point with band energies, 5 runs (12 atoms, 70 k-points, spin-polarised): from 54 s (bands at 10 k-points) to 1.8 min (bands at 6 k-points) on 16 vCPUs, summing to 7.0 min.", "PBEsol+U single point, 6 runs (12 atoms, 12 k-points, spin-polarised): 9 to 17 s each on 4 vCPUs (Intel Xeon), summing to 76 s.", "PBEsol+U search for the lowest filling of the orbitals (12 atoms, 12 k-points, spin-polarised, light settings): 13 s on 4 vCPUs (AMD EPYC).", "Together these used 2.0 vCPU-hours."]}}